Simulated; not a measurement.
{"material": "amorphous LaPO₄ on GaN", "family": "amorphous insulators on GaN and silicon carbide", "design": {"channel": "GaN", "host": "P", "guest": "La", "share": 0.5, "nitrogen": 0}, "what": "one cell of amorphous LaPO₄", "formula": "La17O68P17", "method": "Quenched from the melt with the learned potential PET-MAD, which also gave the vibrations, and relaxed with its cell in r²SCAN (our DFT code). The gap with vibrations is from one snapshot, so its difference from the gap at rest is noisy. A gap is at Γ. It passes over one filled level for every 20 anions, and up to as many empty ones that are spread over fewer than ten atoms. The optical permittivity is from r²SCAN in VASP.", "check_against_measurements": {"summary": "Barriers for holes were compared with 18 photoemission values from three groups, mostly of simple oxides on GaN. A change of insulator within one group's values was 0.63 eV off, against 1.03 eV for predicting no change, but among the metal oxides alone it was hardly better than predicting no change. Barriers for electrons failed the same check (1.6 eV off, no better than no change), and oxynitrides, the interface's own dipole and the other properties are unchecked.", "properties": {"barrier for holes": {"bar": "missed, with an error in a change of 0.63 eV, where 0.5 was allowed and predicting no change gives 1.03", "least_change_taken_as_resolved": "0.65 eV"}}, "failed": {"barrier for electrons": "an error in a change of 1.63 eV, against a bar of 0.50 and 1.60 for predicting no change"}}, "known_limit": "Against 12 measured cases on GaN and SiC, ten of this method's conduction edges were within about 0.8 eV, as often high as low. MgO's was about 3 eV too low, and that of an oxide of Al and Ti 1.5 eV too high. So a change in the barrier for electrons between insulators was no better than predicting none.", "caveats": ["By our own rule, a cell is partly crystallised if its cations' strongest Bragg peak is over half a perfect crystal's. Glassy ones have 0.15 to 0.4 of it, and some lie between.", "The hybrid's gaps of these glasses can miss those of real films by about 2 eV either way. Silica's is 9.9 eV against a measured 8.9 (Afanas'ev and Stesmans, 2000), and MgO's barriers on GaN are 2.3 eV for holes and 0.1 for electrons, against a measured 1.2 and 2.8 (Supardan and colleagues, 2019)."], "quench_ps": 14.1, "partly_crystallised": false, "density_g_cm3": 4.35, "optical_permittivity_zz": 3.069, "gap_ev": {"r2scan": 4.795, "hse06": 6.491, "dielectric_dependent_pbe0": 7.9, "dielectric_dependent_pbe0_with_vibrations": 7.564}, "cations": {"La": {"anions_around": 8.0, "median_bond_angstrom": 2.54}, "P": {"anions_around": 4.0, "median_bond_angstrom": 1.536}}, "largest_force_left_ev_angstrom": 0.038, "structure_from_learned_potential": {"lattice_angstrom": [[11.484, 0.0, 0.0], [0.0, 11.484, 0.0], [0.0, 0.0, 11.484]], "sites_fractional": [["La", 0.8798, 0.694, 0.3822], ["La", 0.9145, 0.7481, 0.0427], ["O", 0.8137, 0.0601, 0.9734], ["O", 0.4959, 0.9973, 0.6082], ["P", 0.6335, 0.5094, 0.4264], ["O", 0.5287, 0.1269, 0.7789], ["O", 0.5913, 0.5071, 0.9281], ["P", 0.8962, 0.3506, 0.8722], ["O", 0.0484, 0.8025, 0.4514], ["O", 0.6345, 0.2946, 0.9743], ["La", 0.6123, 0.0744, 0.9728], ["O", 0.476, 0.0451, 0.2974], ["O", 0.0219, 0.6712, 0.2192], ["P", 0.2256, 0.2835, 0.4667], ["P", 0.7714, 0.8027, 0.7874], ["La", 0.5587, 0.2483, 0.5895], ["O", 0.4912, 0.4788, 0.1264], ["O", 0.3203, 0.7613, 0.9377], ["O", 0.778, 0.815, 0.1973], ["O", 0.5349, 0.6779, 0.0374], ["La", 0.3429, 0.5137, 0.2875], ["O", 0.1221, 0.7385, 0.996], ["O", 0.7507, 0.7968, 0.9186], ["O", 0.4028, 0.8145, 0.4484], ["O", 0.2091, 0.9016, 0.335], ["O", 0.4444, 0.3509, 0.8889], ["O", 0.5259, 0.5342, 0.3557], ["O", 0.3868, 0.5247, 0.7693], ["La", 0.9591, 0.3677, 0.4374], ["O", 0.2225, 0.1264, 0.9198], ["P", 0.945, 0.0541, 0.9586], ["P", 0.362, 0.3975, 0.7829], ["O", 0.1253, 0.9723, 0.6798], ["P", 0.8374, 0.2234, 0.6625], ["P", 0.664, 0.8763, 0.222], ["O", 0.2857, 0.7037, 0.1485], ["O", 0.4813, 0.6851, 0.6016], ["O", 0.8304, 0.2494, 0.7989], ["O", 0.9028, 0.2445, 0.2794], ["P", 0.2846, 0.1144, 0.0399], ["P", 0.2432, 0.6853, 0.0212], ["O", 0.2498, 0.5556, 0.9951], ["O", 0.691, 0.9935, 0.2979], ["O", 0.9971, 0.5307, 0.0583], ["P", 0.5802, 0.3752, 0.8871], ["O", 0.2461, 0.9945, 0.0906], ["O", 0.2684, 0.1703, 0.5273], ["O", 0.6266, 0.1663, 0.1822], ["O", 0.9234, 0.4875, 0.262], ["O", 0.5836, 0.8061, 0.3012], ["La", 0.0517, 0.1244, 0.2344], ["O", 0.3284, 0.3527, 0.4196], ["La", 0.1726, 0.9176, 0.8712], ["P", 0.5962, 0.1016, 0.2946], ["O", 0.3129, 0.6168, 0.4636], ["O", 0.2371, 0.2146, 0.1173], ["P", 0.0771, 0.9004, 0.366], ["O", 0.1477, 0.3446, 0.5588], ["O", 0.4161, 0.113, 0.0276], ["La", 0.778, 0.541, 0.6565], ["O", 0.7231, 0.4356, 0.3604], ["O", 0.3344, 0.0224, 0.7456], ["O", 0.0056, 0.1413, 0.0392], ["O", 0.8559, 0.4676, 0.8288], ["O", 0.6184, 0.1739, 0.4019], ["O", 0.894, 0.7577, 0.7555], ["O", 0.6784, 0.7201, 0.7267], ["La", 0.617, 0.8325, 0.5247], ["P", 0.3665, 0.7132, 0.5359], ["La", 0.3836, 0.8743, 0.2223], ["O", 0.5936, 0.9168, 0.1165], ["O", 0.9569, 0.1763, 0.6263], ["O", 0.5096, 0.9143, 0.8188], ["O", 0.1372, 0.4761, 0.2151], ["O", 0.9889, 0.9288, 0.9917], ["O", 0.3843, 0.32, 0.6792], ["O", 0.0608, 0.0165, 0.4359], ["O", 0.2415, 0.3675, 0.8293], ["O", 0.6067, 0.4465, 0.5423], ["O", 0.2858, 0.7698, 0.6268], ["La", 0.9314, 0.9497, 0.6151], ["La", 0.1437, 0.3772, 0.0094], ["La", 0.2714, 0.9627, 0.5407], ["P", 0.0224, 0.5411, 0.1893], ["O", 0.1401, 0.257, 0.3658], ["O", 0.7414, 0.1395, 0.6339], ["O", 0.7019, 0.5467, 0.1131], ["O", 0.6903, 0.6276, 0.4641], ["O", 0.8747, 0.3315, 0.9996], ["O", 0.9916, 0.0668, 0.8336], ["La", 0.4847, 0.6966, 0.8267], ["La", 0.7593, 0.3421, 0.1755], ["O", 0.9166, 0.5496, 0.5166], ["O", 0.82, 0.3393, 0.5994], ["La", 0.1519, 0.1968, 0.7249], ["O", 0.807, 0.8456, 0.4931], ["P", 0.4681, 0.0142, 0.7398], ["P", 0.5788, 0.5574, 0.0671], ["O", 0.0025, 0.9084, 0.257], ["O", 0.7532, 0.9224, 0.7329], ["O", 0.0249, 0.33, 0.8423], ["O", 0.6226, 0.3735, 0.7634]]}, "structure_after_r2scan": {"lattice_angstrom": [[11.491, 0.142, 0.164], [0.142, 11.422, -0.186], [0.164, -0.186, 11.57]], "sites_fractional": [["La", 0.8842, 0.6901, 0.4001], ["La", 0.9479, 0.7673, 0.0825], ["O", 0.8092, 0.1006, 0.9884], ["O", 0.4863, 0.9884, 0.5962], ["P", 0.6414, 0.4996, 0.4155], ["O", 0.5228, 0.1245, 0.7638], ["O", 0.5655, 0.4958, 0.936], ["P", 0.9151, 0.3811, 0.8704], ["O", 0.0706, 0.7853, 0.4509], ["O", 0.6098, 0.2785, 0.9679], ["La", 0.6191, 0.0576, 0.9446], ["O", 0.4711, 0.0435, 0.2895], ["O", 0.0186, 0.6446, 0.2399], ["P", 0.2124, 0.2649, 0.456], ["P", 0.7813, 0.7892, 0.814], ["La", 0.5849, 0.2429, 0.5885], ["O", 0.428, 0.4879, 0.1178], ["O", 0.3301, 0.821, 0.966], ["O", 0.7658, 0.7892, 0.204], ["O", 0.5207, 0.6727, 0.0466], ["La", 0.339, 0.5069, 0.3212], ["O", 0.1277, 0.765, 0.9737], ["O", 0.8247, 0.7656, 0.9344], ["O", 0.3843, 0.7907, 0.4632], ["O", 0.2034, 0.9131, 0.328], ["O", 0.4307, 0.3478, 0.8668], ["O", 0.5315, 0.5065, 0.3475], ["O", 0.4198, 0.5229, 0.7399], ["La", 0.9414, 0.3503, 0.4315], ["O", 0.2359, 0.1548, 0.921], ["P", 0.9417, 0.0895, 0.9813], ["P", 0.3725, 0.4036, 0.7504], ["O", 0.1079, 0.9579, 0.6872], ["P", 0.848, 0.2256, 0.6763], ["P", 0.6536, 0.8612, 0.2056], ["O", 0.2592, 0.7231, 0.1428], ["O", 0.5049, 0.697, 0.6093], ["O", 0.852, 0.27, 0.8049], ["O", 0.8853, 0.217, 0.292], ["P", 0.2948, 0.1362, 0.0389], ["P", 0.2494, 0.7219, 0.0121], ["O", 0.2857, 0.6075, 0.9487], ["O", 0.6807, 0.9758, 0.2875], ["O", 0.041, 0.5351, 0.0543], ["P", 0.5674, 0.3667, 0.885], ["O", 0.2222, 0.0426, 0.1038], ["O", 0.248, 0.1541, 0.5224], ["O", 0.6273, 0.1606, 0.1846], ["O", 0.9474, 0.4422, 0.2343], ["O", 0.5538, 0.8046, 0.2727], ["La", 0.0364, 0.1011, 0.2329], ["O", 0.3168, 0.3262, 0.4054], ["La", 0.1668, 0.9476, 0.8711], ["P", 0.5931, 0.0931, 0.29], ["O", 0.3319, 0.589, 0.5141], ["O", 0.2915, 0.2538, 0.1038], ["P", 0.0771, 0.8885, 0.3705], ["O", 0.1394, 0.3412, 0.546], ["O", 0.4157, 0.0747, 0.0251], ["La", 0.763, 0.5453, 0.6606], ["O", 0.7384, 0.426, 0.3522], ["O", 0.3229, 0.0328, 0.7342], ["O", 0.9889, 0.1892, 0.0572], ["O", 0.8938, 0.4839, 0.7944], ["O", 0.6176, 0.1535, 0.4052], ["O", 0.8737, 0.755, 0.7186], ["O", 0.6757, 0.7092, 0.7901], ["La", 0.598, 0.8338, 0.4814], ["P", 0.3778, 0.7017, 0.5646], ["La", 0.3762, 0.9012, 0.1743], ["O", 0.6079, 0.9066, 0.0928], ["O", 0.9688, 0.1854, 0.6306], ["O", 0.4947, 0.9164, 0.8056], ["O", 0.1631, 0.4709, 0.2126], ["O", 0.9842, 0.9722, 0.0359], ["O", 0.3962, 0.3147, 0.6529], ["O", 0.0381, 0.9989, 0.4448], ["O", 0.2445, 0.3993, 0.7885], ["O", 0.6169, 0.445, 0.5342], ["O", 0.3045, 0.7624, 0.6644], ["La", 0.9103, 0.9488, 0.6313], ["La", 0.2142, 0.4122, 0.9982], ["La", 0.2536, 0.9445, 0.546], ["P", 0.041, 0.5208, 0.1857], ["O", 0.1269, 0.2347, 0.3592], ["O", 0.7641, 0.125, 0.6688], ["O", 0.6484, 0.506, 0.1322], ["O", 0.6842, 0.6265, 0.4436], ["O", 0.8527, 0.3901, 0.9851], ["O", 0.9963, 0.0826, 0.858], ["La", 0.47, 0.702, 0.8344], ["La", 0.7708, 0.3217, 0.1582], ["O", 0.9014, 0.5384, 0.5154], ["O", 0.8018, 0.3237, 0.6012], ["La", 0.157, 0.2192, 0.7201], ["O", 0.7932, 0.8489, 0.5014], ["P", 0.4572, 0.0145, 0.7264], ["P", 0.5399, 0.5447, 0.0741], ["O", 0.9968, 0.8806, 0.2665], ["O", 0.75, 0.9198, 0.8026], ["O", 0.0438, 0.3437, 0.8697], ["O", 0.6265, 0.3697, 0.7673]]}, "run_times": ["r²SCAN and HSE06 on the channel's crystal in our DFT code (4 atoms): 11 s on 16 vCPUs (Intel Xeon).", "melt, quench and vibrations of the glass with PET-MAD, 6 runs (102 atoms): 2,076 to 2,611 s each on 4 vCPUs (AMD EPYC).", "r²SCAN relaxation of the glass in our DFT code, 6 runs (102 atoms): 250 to 768 s each on 16 vCPUs (AMD EPYC, Intel Xeon).", "levels of the glass in our DFT code, once with HSE06 and twice with dielectric-dependent PBE0, 6 runs (102 atoms): 249 to 305 s each on 16 vCPUs (AMD EPYC).", "melt and quench of the insulator on the channel with PET-MAD, 10 runs (285 atoms): 824 to 2,531 s each on 16 vCPUs (AMD EPYC, Intel Xeon).", "r²SCAN relaxation of the stack in our DFT code, 10 runs (375 atoms): 431 to 1,050 s each on 16 vCPUs (AMD EPYC, Intel Xeon)."]}